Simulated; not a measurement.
{"formula": "NaCePu2S4", "space_group": "P2/m", "property": "plasma frequency and Fermi velocity", "method": {"name": "r²SCAN", "program": "The DFT code and BoltzTraP2 26.3.1", "known_error": "In our tests on 28 metals, its plasma frequencies missed the measured ones by 13% in the median and were mostly too high, most of all in the magnets Fe and FeSn, at 1.7 and 2.6 times the measured."}, "notes": ["BoltzTraP2 interpolated the bands from 429 irreducible k-points. The sums over the Fermi surface are at 300 K, without spin–orbit coupling. The plasma frequency is Drude's, unscreened. All electrons are taken to have one mean free path λ, which isn't calculated. Correlations that make electrons heavier are left out.", "In reality an actinide's 5f bands are much changed by spin–orbit coupling and by correlation, which are left out, so these figures are only a rough guide wherever those bands reach the Fermi level.", "These are the figures of the magnetic order that is given, and can change much with that order.", "Where Ce's 4f states lie at the Fermi level, their correlation can make the real velocity and plasma frequency far lower.", "The remaining notes are on the crystal's structure and ground state.", "r²SCAN leaves the 4f electron of trivalent Ce at the Fermi level, which can make an insulator a metal. A partly filled 4f shell has several states in r²SCAN, and a calculation can end in one that is up to 0.1 eV per atom above the lowest.", "A partly filled 5f shell has several states in r²SCAN, and a calculation can end in one that is up to 0.1 eV per atom above the lowest, with another gap and another ranking of the magnetic orders. In our tests, r²SCAN's volumes for metals with moments on plutonium ran from 6% too small to 10% too large.", "The ground state's moments on plutonium are the spins alone, without the orbital moments that spin–orbit coupling brings. The real moments on plutonium, and their order, may be quite different, and in many such metals they vanish.", "DFT can miss strong correlation in the 5f bands of plutonium, so the real states at the Fermi level may be quite different.", "r²SCAN can give a metal moments that are too large, or that the real one lacks, and can choose the wrong order."], "caution": "The crystal's structure or ground state is in some doubt; see the notes after the results.", "values": {"plasma_frequency_eV": 0.92, "rms_fermi_velocity_1e5_m_per_s": 1.43, "resistivity_times_mean_free_path_1e-16_ohm_m2": 90.7, "lowest_plasma_frequency_eV": 0.49, "highest_plasma_frequency_eV": 1.2, "resistivity_times_mean_free_path_along_best_axis_1e-16_ohm_m2": 49.6, "resistivity_times_mean_free_path_along_worst_axis_1e-16_ohm_m2": 326, "spin_polarisation_of_current_percent": 46}, "structure": {"cell": {"a": 6.942, "b": 4.03, "c": 7.107, "beta": 108.98}, "sites": [["Na", "1a", 0, 0, 0], ["Ce", "1e", 0.5, 0.5, 0], ["Pu", "1f", 0, 0.5, 0.5], ["Pu", "1g", 0.5, 0, 0.5], ["S", "2m", 0.2473, 0, 0.7455], ["S", "2n", 0.2537, 0.5, 0.2558]], "relaxed_in": "r²SCAN", "starting_structure": "a calculated one from the Alexandria database"}, "ground_state": {"method": "r²SCAN", "program": "dft", "energy_above_hull_meV_per_atom": 24, "magnetic_order": "ferrimagnetic", "kind_of_order_is_decided_in_this_method": false}, "notes_on_the_results": {"notes": ["The plasma frequency is 1.20 eV along b, 0.93 at 18° from the normal to the bc plane and 0.49 at 18° from c, with a root mean square of 0.92.", "The resistivity times λ is 49.6 × 10⁻¹⁶ Ω m² along b, 102 at 11° from the normal to the bc plane and 326 at 11° from c, with a harmonic mean of 90.7.", "The mean plasma frequency is 0.79 eV for the majority spin and 0.48 eV for the minority spin, which add in squares. In these sums the two spins have 0.25 and 0.12 states per eV and atom, with root-mean-square velocities of 1.49 and 1.30 × 10⁵ m/s. With one relaxation time, the current's spin polarisation is 46%, in favour of the majority spin.", "The remaining notes are on the crystal's structure and ground state.", "The magnetic order is undecided, since most of the net moment is that of Ce spins, alone or in chains or layers, on which the other spins' couplings largely cancel, and no order was obtained that differs only in that these alternate."]}, "run_times": {"this_property": ["r²SCAN single point with band energies, 5 runs (16 atoms, 216 k-points, spin-polarised): from 2.4 min to 7.4 min (both of those: bands at 320 k-points) on 16 vCPUs, summing to 26 min.", "BoltzTraP2, band interpolation and Boltzmann transport, 3 runs (16 atoms, 22 bands): from 4 s (65 irreducible k-points) to 4 s (429 irreducible k-points) on 4 vCPUs (AMD EPYC), summing to 12 s.", "Together these used 7.1 vCPU-hours."]}}